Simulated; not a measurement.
{"formula": "C10H21ClCuN3Si", "space_group": "P-1", "property": "electric field gradients and quadrupole couplings", "method": {"name": "r²SCAN+rVV10", "program": "dft", "known_error": "In our tests on 74 crystals, 83 quadrupole couplings of various elements lay typically 10% from the measured ones, and within 25% four times in five, though small ones can be far off."}, "notes": ["The gradients are for atoms at rest. Vzz is the tensor's principal value of largest size. A coupling is the size of eQVzz/h, for the isotope's tabulated quadrupole moment Q (Stone, IAEA, INDC(NDS)-0833, 2021). A site's number counts its element's sites in the structure's order.", "Our tests had no ²H, and no ¹⁴N in a molecule. Where water or a CH₃, NH₃ or NH₄ group turns, a measured coupling is an average, and can be far smaller.", "The remaining notes are on the crystal's structure and ground state.", "r²SCAN binds monovalent Cu in halides too weakly against divalent Cu and the metal, by 0.3 to 0.5 eV for each Cu atom in our tests against measurement. So it makes the real CuCl, CuBr and CuI unstable, and halides with less Cu too stable.", "r²SCAN+rVV10 puts Cu's and Ag's filled d levels too high, so such a compound's gap is typically 0.6 to 1.1 eV too narrow, and can close."], "caution": "Some of these results are doubtful; see the notes after them.", "values": {"sites": {"N1": {"Vzz_1e21_V_per_m2": -9.59, "asymmetry": 0.08, "isotope": "14N", "quadrupole_coupling_size_MHz": 4.74, "highest_NQR_line_MHz": 3.65}, "N2": {"Vzz_1e21_V_per_m2": 5.84, "asymmetry": 0.65, "isotope": "14N", "quadrupole_coupling_size_MHz": 2.88, "highest_NQR_line_MHz": 2.63}, "N3": {"Vzz_1e21_V_per_m2": -8.85, "asymmetry": 0.49, "isotope": "14N", "quadrupole_coupling_size_MHz": 4.37, "highest_NQR_line_MHz": 3.82}, "H1": {"Vzz_1e21_V_per_m2": 2.78, "asymmetry": 0.02, "isotope": "2H", "quadrupole_coupling_size_MHz": 0.192, "highest_NQR_line_MHz": 0.145}, "H2": {"Vzz_1e21_V_per_m2": 2.61, "asymmetry": 0.07, "isotope": "2H", "quadrupole_coupling_size_MHz": 0.18, "highest_NQR_line_MHz": 0.138}, "H3": {"Vzz_1e21_V_per_m2": 2.88, "asymmetry": 0.02, "isotope": "2H", "quadrupole_coupling_size_MHz": 0.199, "highest_NQR_line_MHz": 0.151}, "H4": {"Vzz_1e21_V_per_m2": 2.82, "asymmetry": 0.03, "isotope": "2H", "quadrupole_coupling_size_MHz": 0.195, "highest_NQR_line_MHz": 0.147}, "H5": {"Vzz_1e21_V_per_m2": 2.57, "asymmetry": 0.06, "isotope": "2H", "quadrupole_coupling_size_MHz": 0.177, "highest_NQR_line_MHz": 0.136}, "H6": {"Vzz_1e21_V_per_m2": 2.86, "asymmetry": 0.02, "isotope": "2H", "quadrupole_coupling_size_MHz": 0.198, "highest_NQR_line_MHz": 0.149}, "H7": {"Vzz_1e21_V_per_m2": 2.65, "asymmetry": 0.06, "isotope": "2H", "quadrupole_coupling_size_MHz": 0.183, "highest_NQR_line_MHz": 0.14}, "H8": {"Vzz_1e21_V_per_m2": 2.69, "asymmetry": 0.02, "isotope": "2H", "quadrupole_coupling_size_MHz": 0.186, "highest_NQR_line_MHz": 0.14}, "H9": {"Vzz_1e21_V_per_m2": 2.57, "asymmetry": 0.07, "isotope": "2H", "quadrupole_coupling_size_MHz": 0.178, "highest_NQR_line_MHz": 0.136}, "H10": {"Vzz_1e21_V_per_m2": 2.8, "asymmetry": 0.03, "isotope": "2H", "quadrupole_coupling_size_MHz": 0.194, "highest_NQR_line_MHz": 0.147}, "H11": {"Vzz_1e21_V_per_m2": 2.85, "asymmetry": 0.02, "isotope": "2H", "quadrupole_coupling_size_MHz": 0.197, "highest_NQR_line_MHz": 0.149}, "H12": {"Vzz_1e21_V_per_m2": 2.62, "asymmetry": 0.05, "isotope": "2H", "quadrupole_coupling_size_MHz": 0.181, "highest_NQR_line_MHz": 0.138}, "H13": {"Vzz_1e21_V_per_m2": 2.86, "asymmetry": 0.02, "isotope": "2H", "quadrupole_coupling_size_MHz": 0.198, "highest_NQR_line_MHz": 0.149}, "H14": {"Vzz_1e21_V_per_m2": 2.63, "asymmetry": 0.03, "isotope": "2H", "quadrupole_coupling_size_MHz": 0.182, "highest_NQR_line_MHz": 0.138}, "H15": {"Vzz_1e21_V_per_m2": 2.79, "asymmetry": 0.03, "isotope": "2H", "quadrupole_coupling_size_MHz": 0.193, "highest_NQR_line_MHz": 0.146}, "H16": {"Vzz_1e21_V_per_m2": 2.78, "asymmetry": 0.01, "isotope": "2H", "quadrupole_coupling_size_MHz": 0.192, "highest_NQR_line_MHz": 0.145}, "H17": {"Vzz_1e21_V_per_m2": 2.75, "asymmetry": 0.02, "isotope": "2H", "quadrupole_coupling_size_MHz": 0.19, "highest_NQR_line_MHz": 0.143}, "H18": {"Vzz_1e21_V_per_m2": 2.71, "asymmetry": 0.04, "isotope": "2H", "quadrupole_coupling_size_MHz": 0.187, "highest_NQR_line_MHz": 0.143}, "H19": {"Vzz_1e21_V_per_m2": 2.72, "asymmetry": 0.08, "isotope": "2H", "quadrupole_coupling_size_MHz": 0.188, "highest_NQR_line_MHz": 0.145}, "H20": {"Vzz_1e21_V_per_m2": 2.88, "asymmetry": 0.03, "isotope": "2H", "quadrupole_coupling_size_MHz": 0.199, "highest_NQR_line_MHz": 0.151}, "H21": {"Vzz_1e21_V_per_m2": 2.76, "asymmetry": 0.02, "isotope": "2H", "quadrupole_coupling_size_MHz": 0.191, "highest_NQR_line_MHz": 0.144}, "Cu": {"Vzz_1e21_V_per_m2": -12.1, "asymmetry": 0.25, "Vzz_axis": "towards a neighbouring N", "isotope": "63Cu", "quadrupole_coupling_size_MHz": 64.2, "highest_NQR_line_MHz": 32.5}, "Si": {"Vzz_1e21_V_per_m2": 4.75, "asymmetry": 0.35}, "C1": {"Vzz_1e21_V_per_m2": 1.66, "asymmetry": 0.93}, "C2": {"Vzz_1e21_V_per_m2": -0.92, "asymmetry": 0.21}, "C3": {"Vzz_1e21_V_per_m2": 3.3, "asymmetry": 0.16}, "C4": {"Vzz_1e21_V_per_m2": 3.25, "asymmetry": 0.22}, "C5": {"Vzz_1e21_V_per_m2": -0.94, "asymmetry": 0.22}, "C6": {"Vzz_1e21_V_per_m2": -0.52, "asymmetry": 0.65}, "C7": {"Vzz_1e21_V_per_m2": 2.52, "asymmetry": 0.31}, "C8": {"Vzz_1e21_V_per_m2": 2.77, "asymmetry": 0.22}, "C9": {"Vzz_1e21_V_per_m2": -1.11, "asymmetry": 0.08}, "C10": {"Vzz_1e21_V_per_m2": -0.65, "asymmetry": 0.88}, "Cl": {"Vzz_1e21_V_per_m2": 10.7, "asymmetry": 0.07, "isotope": "35Cl", "quadrupole_coupling_size_MHz": 21.2, "highest_NQR_line_MHz": 10.6}}}, "structure": {"cell": {"a": 7.592, "b": 9.474, "c": 10.372, "alpha": 110.89, "beta": 96.8, "gamma": 106.54}, "sites": [["N", "2i", 0.0431, 0.3077, 0.1387], ["N", "2i", 0.1601, 0.543, 0.8423], ["N", "2i", 0.1587, 0.5852, 0.278], ["H", "2i", 0.0291, 0.1908, 0.4009], ["H", "2i", 0.0233, 0.8934, 0.0502], ["H", "2i", 0.1015, 0.4032, 0.4924], ["H", "2i", 0.138, 0.9406, 0.3327], ["H", "2i", 0.1521, 0.9251, 0.925], ["H", "2i", 0.182, 0.2895, 0.5739], ["H", "2i", 0.1884, 0.1954, 0.2295], ["H", "2i", 0.2084, 0.7466, 0.1117], ["H", "2i", 0.2668, 0.2356, 0.0883], ["H", "2i", 0.2708, 0.0383, 0.5125], ["H", "2i", 0.2853, 0.655, 0.6128], ["H", "2i", 0.3495, 0.5585, 0.1472], ["H", "2i", 0.3756, 0.9507, 0.3755], ["H", "2i", 0.3697, 0.7552, 0.8575], ["H", "2i", 0.3617, 0.8673, 0.6774], ["H", "2i", 0.3743, 0.9186, 0.1081], ["H", "2i", 0.3671, 0.4643, 0.3997], ["H", "2i", 0.4354, 0.6677, 0.9707], ["H", "2i", 0.4542, 0.6954, 0.3251], ["H", "2i", 0.48, 0.7612, 0.5644], ["H", "2i", 0.5134, 0.4352, 0.2798], ["Cu", "2i", 0.1967, 0.3525, 0.8246], ["Si", "2i", 0.1641, 0.7458, 0.4358], ["C", "2i", 0.0089, 0.4474, 0.1909], ["C", "2i", 0.0612, 0.2898, 0.5057], ["C", "2i", 0.0977, 0.8404, 0.9728], ["C", "2i", 0.2203, 0.2863, 0.1851], ["C", "2i", 0.2442, 0.9366, 0.4108], ["C", "2i", 0.257, 0.8059, 0.0425], ["C", "2i", 0.3187, 0.6951, 0.926], ["C", "2i", 0.3448, 0.5788, 0.2576], ["C", "2i", 0.3411, 0.7568, 0.5846], ["C", "2i", 0.3745, 0.4424, 0.2901], ["Cl", "2i", 0.2514, 0.1419, 0.8016]], "relaxed_in": "r²SCAN+rVV10", "starting_structure": "a measured one from the Crystallography Open Database"}, "ground_state": {"method": "r²SCAN+rVV10", "program": "dft", "energy_above_hull_meV_per_atom": 157, "magnetic_order": "none"}, "notes_on_the_results": {"notes": ["By Löwdin's projections, Cu's d orbitals hold 9.74 electrons, and dxy + dx²−y² − (dxz + dyz)/2 − dz² is +0.22, with z along the axis of Vzz. These counts move charge from anions to cations, so they compare only between sites with like neighbours, and to about 0.03 electron. A positive imbalance makes Vzz more positive, but uneven p orbitals, which aren't counted, often outweigh it.", "Where the asymmetry is near 1, Vzz's sign and axis say little.", "The remaining notes are on the crystal's structure and ground state.", "Its volume ends 7% smaller than in the measured structure from which it began. The calculation leaves out thermal and zero-point expansion."]}, "run_times": {"this_property": ["r²SCAN+rVV10 single point with electric field gradients (74 atoms, 60 k-points): 27 s on 16 vCPUs (AMD EPYC).", "r²SCAN+rVV10 single point (74 atoms, 60 k-points): 49 s on 16 vCPUs (AMD EPYC).", "Together these used 20 vCPU-minutes."]}}